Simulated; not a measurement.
{"formula": "CeCoIn5", "space_group": "P4/mmm", "property": "the elastic constants, and the bulk, shear and Young's moduli", "method": {"name": "small strains, starting from the crystal as relaxed in optB86b-vdW", "program": "VASP 6.6.1", "run_in": "optB86b-vdW", "as_run": ["VASP strained the relaxed crystal, in optB86b-vdW."], "in_general": "The cell is strained slightly along each independent direction, its atoms are relaxed, and the elastic constants are read from the stresses, in the ground state's own method and magnetic order. The moduli are Hill's means for a dense polycrystal at 0 K. They say how a perfect crystal gives at first, and nothing of when it yields or breaks. Our DFT code, VASP or ABINIT gives the forces and stresses, and our own scripts fit the constants to them. Outside our DFT code they also relax the atoms, and they correct VASP's stress for its cutoff."}, "notes": ["VASP strained the relaxed crystal, in optB86b-vdW."], "values": {"bulk_modulus_in_GPa": null, "shear_modulus_in_GPa": null, "Young's_modulus_in_GPa": null}, "structure": {"cell": {"a": 4.594, "c": 7.492}, "sites": [["Ce", "1a", 0, 0, 0], ["Co", "1b", 0, 0, 0.5], ["In", "1c", 0.5, 0.5, 0], ["In", "4i", 0, 0.5, 0.3081]], "relaxed_in": "optB86b-vdW", "starting_structure": "a measured one from the Crystallography Open Database"}, "notes_on_the_results": {"notes": ["Stiffness: no result. A strained cell's calculation didn't finish."]}, "run_times": {"this_calculation": ["The learned potential PET-OMat, finite-difference Hessian to precondition DFT's relaxation (7 atoms): 10 s on 4 vCPUs (AMD EPYC).", "VASP, optB86b-vdW relaxation in a fixed cell for the elastic constants, unfinished (7 atoms, 2,025 k-points, spin-polarised): 6.0 h on 16 vCPUs (AMD EPYC).", "Together these used 96 vCPU-hours."]}}